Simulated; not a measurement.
{"formula": "AgGaGeS4", "space_group": "I-4", "property": "electronic permittivity and Born charges", "method": {"name": "HSE06 perturbation theory, with the ions held, on the structure from r²SCAN", "program": "dft", "known_error": "In our tests of HSE06 on 19 crystals without moments, the electronic permittivity was typically 2% from the measured one, and at worst 35% too low."}, "notes": ["The indices and the reflectance, at normal incidence, hold well below the gap and above the vibrations, and the polarisability is by Clausius and Mossotti's relation. A single permittivity is a mean over directions, and the single index and the reflectance follow from the mean electronic permittivity. The principal indices are listed lowest first, and the birefringence is their spread.", "Tensors have x along a and y in the plane of a and b, and a Born tensor is that of the atom at its site's listed position, with a row for each direction of the field.", "The structure's stability wasn't tested in HSE06.", "The remaining notes are on the crystal's structure and ground state.", "r²SCAN puts Cu's and Ag's filled d levels too high, so such a compound's gap is typically 0.6 to 1.1 eV too narrow, and can close."], "caution": "The crystal's structure or ground state is in some doubt; see the notes after the results.", "values": {"electronic_permittivity": 5.38, "refractive_index": 2.32, "principal_refractive_indices": [2.318, 2.321, 2.321], "birefringence": 0.003, "reflectance_below_the_gap": 0.158, "electronic_polarisability_Å3_per_formula_unit": 22.6, "electronic_permittivity_tensor": [[5.39, 0, 0], [0, 5.39, 0], [0, 0, 5.37]], "born_charges_e": [{"site": "Ag", "mean": 1.03, "tensor": [[1.12, 0.04, 0], [-0.04, 1.12, 0], [0, 0, 0.86]]}, {"site": "Ga", "mean": 2.81, "tensor": [[2.82, -0.77, 0], [0.77, 2.82, 0], [0, 0, 2.79]]}, {"site": "Ge", "mean": 2.97, "tensor": [[2.84, 0.44, 0], [-0.44, 2.84, 0], [0, 0, 3.23]]}, {"site": "S", "mean": -1.7, "tensor": [[-1.39, -0.04, -0.08], [-0.18, -1.99, 0.76], [-0.21, 0.77, -1.72]]}]}, "structure": {"cell": {"a": 5.737, "c": 9.675}, "sites": [["Ag", "2a", 0, 0, 0], ["Ga", "2b", 0, 0, 0.5], ["Ge", "2c", 0, 0.5, 0.25], ["S", "8g", 0.2187, 0.2435, 0.3646]], "relaxed_in": "r²SCAN", "starting_structure": "a calculated one from the Alexandria database"}, "ground_state": {"method": "r²SCAN", "program": "dft", "energy_above_hull_meV_per_atom": 0, "magnetic_order": "none"}, "notes_on_the_results": {"notes": ["The remaining notes are on the crystal's structure and ground state.", "Learned potentials relaxed some other structures of this formula and put them higher, and DFT didn't calculate them, so one may still be lower."]}, "run_times": {"this_property": ["HSE06 single point (7 atoms, 3×3×3 k-mesh): 9 s on 16 vCPUs (AMD EPYC).", "HSE06 DFPT permittivity and Born charges with their ground state (7 atoms, 3×3×3 k-mesh, further k-points of its own for the field's response): 52 s on 16 vCPUs (AMD EPYC).", "Together these used 16 vCPU-minutes."]}}